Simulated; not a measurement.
{"property": "binding energies and charge levels of a defect pair", "host": "β-Ga₂O₃", "formula": "Ga2O3", "space_group": "C2/m", "defect": "F on a site of O next to an interstitial H", "symbol": "F_O–H_i", "method": "The defects' values and the gaps are calculated by DFT, and not measured. The main ones are the hybrid HSE06's, with PBE0's and r²SCAN's beside them where those were obtained. The program is the DFT code, a plane-wave PAW code, at 420 eV, with one mean-value k-point in each supercell. In every functional the cell is held at r²SCAN's lattice, and the host's sites and the distances between them are r²SCAN's. At each charge r²SCAN relaxed many starts in the small cell (sites, bonds made or broken, spins and random moves), and the best of those in the main cell. HSE06 then relaxed the best few at the charges that might be stable, with further starts where a carrier might settle on one atom. PBE0, whose gap is wider, relaxed HSE06's lowest states again. Charged cells have Kumagai and Oba's correction (Phys. Rev. B 89, 195205), by our own code, with the static permittivity. Band edges are the perfect crystal's in the same functional, a hybrid's from a coarse mesh plus r²SCAN's change to a fine one, and they aren't shifted to the measured gap. As a check of the size, r²SCAN's lowest structures were relaxed again in the large cell. There is no spin–orbit coupling, dispersion term or vibrational energy. Each run's spin is collinear and fixed. Open shells with no net spin were tried only on dangling bonds in a covalent crystal, or where some moments had turned over by themselves. Holes on separate anions were mostly tried only with parallel spins, so their net spin is undecided.", "known_error": "Against 60 measured levels of pairs, most of them in Si and none a deep one in an oxide, this method's HSE06 missed by 0.09 eV on average and by at most 0.42, so close levels or spins may be in the wrong order, and 14 of the 60 came out metastable or at or beyond a band's edge. Against 18 measured binding energies HSE06 missed by 0.21 eV on average and by at most 0.74, nearly always binding too strongly. Other functionals' values weren't checked against measurements. Levels in wide-gap oxides and nitrides are probably less sure, since they move with the share of exact exchange. The large cell moved about 95% of r²SCAN's levels and bindings by 0.09 eV or less, though it tends to move a layered host's further. Searching 61 defects again, with three times the random moves, found a lower state in HSE06 for 5 of them, by 0.2 to 0.5 eV, and at 7 of 183 stable charges.", "definitions": "The two parts are nearest neighbours of their kinds of site, and an interstitial lies beside its partner or on an atom beside it. A binding energy is the separate parts' energy less the pair's, so it's positive where they attract. At a fixed charge the parts share it in the cheapest way that their counted states allow, which may leave a hole (h⁺) or an electron (e⁻) to the crystal. At a given Fermi level each has its own stable charge, and electrons come and go at that level. A neutral defect is the lowest of its neutral state and its charged ones with their carriers given to the crystal, at the band's edge or self-trapped. Each charge has the lowest sites, shape and spin that were found for it, so a level may join states on unlike sites. Levels are thermodynamic. Stable charges, structures and unlabelled values are HSE06's. A level at or just beyond an edge is of a localised state, and may lie inside the real gap, above all where HSE06's is too narrow. Another functional's values are for the same charges, from its own valence band, and may lie outside its own gap. They're left out where no such state was obtained in it, or its lowest isn't counted. A state isn't counted if a carrier has over 30% of its weight spread on the far half of the atoms, so shallow, hydrogen-like levels are missing, and such a donor or acceptor shows as charged across the gap. Nor is one in which the host breaks down at an extreme charge, by joining its anions with more holes than the parts bring or by further atoms leaving their sites, though most that have a milder charge's shape do count, as do most pairs with v_O at +2. Such states weren't searched in full. A state's energy is its cell's less the perfect cell's, with its electrons exchanged at the valence band's top and no reservoir for its atoms. Its nearest atoms are in Å from its middle. An atom's moment is the spin in its share of the cell, which can be a neighbour's dangling bond's. A small v is a vacancy.", "band_gap_eV": {"HSE06": 4.18, "PBE0": 4.9, "r2SCAN": 3.03}, "binding_energies": {"at_fixed_charge": [{"reaction": "F_O(+1) + H_i(+1) → F_O–H_i(+2)", "binding_eV": {"HSE06": -0.34, "PBE0": -0.33, "r2SCAN": -0.34, "r2SCAN_in_the_large_cell": -0.33}}, {"reaction": "F_O(+1) + H_i(+1) + 2 e⁻ → F_O–H_i(0)", "binding_eV": {"HSE06": 0.35}}], "by_fermi_level_in_HSE06": [{"fermi_level": "the host's own trapped hole's", "reaction": "F_O(+1) + H_i(+1) → F_O–H_i(+2)", "binding_eV": {"HSE06": -0.34}}, {"fermi_level": "mid-gap", "reaction": "F_O(+1) + H_i(+1) → F_O–H_i(+2)", "binding_eV": {"HSE06": -0.34}}, {"fermi_level": "the conduction band's bottom", "reaction": "F_O(+1) + H_i(+1) + 2 e⁻ → F_O–H_i(0)", "binding_eV": {"HSE06": 0.35}}], "between_neutral_defects_in_HSE06": {"binding_eV": {"HSE06": 0.35}, "with_their_carriers_in_the_crystal": ["F_O(+1)", "H_i(+1)"]}}, "stable_charges_in_HSE06": [2, 0], "charge_transition_levels": [{"transition": "(+2/0)", "above_valence_band_eV": {"HSE06": 3.84, "PBE0": 4.23, "r2SCAN": 2.91, "r2SCAN_in_the_large_cell": 2.91}, "below_conduction_band_in_HSE06_eV": 0.34}], "parts_alone": {"F_O": {"stable_charges_in_HSE06": [1], "charge_transition_levels": []}, "H_i": {"stable_charges_in_HSE06": [1], "charge_transition_levels": [], "levels_at_or_just_beyond_an_edge_in_HSE06": [{"transition": "(+1/-1)", "above_valence_band_eV": {"HSE06": 4.4, "PBE0": 4.79, "r2SCAN": 3.47, "r2SCAN_in_the_large_cell": 3.46}, "below_conduction_band_in_HSE06_eV": -0.21, "below_conduction_band_in_PBE0_eV": 0.12}]}}, "states": [{"method": "HSE06", "charge": 2, "stable_for_fermi_levels_eV": [0.0, 3.84], "net_spin_μB": 0, "structure": "One H lies between the sites, with 1 O at 0.97 Å. One F lies on a 3-fold site of O, with 3 Ga at 1.93 to 2.26 Å and 1 H at 2.31 Å. Those two atoms are 2.31 Å apart.", "energy_eV": {"HSE06": -262.692}, "of_which_Kumagai_Oba_correction_eV": 0.598, "nearest_atoms": ["H -0.70 0.83 0.40", "F 0.70 -0.83 -0.40", "O -1.64 0.67 0.54", "Ga 1.29 -0.89 1.44", "O 0.69 2.10 -0.54", "Ga 1.13 0.74 -1.85", "Ga 1.11 -2.51 -1.85", "Ga -2.27 0.65 -1.29", "Ga -2.09 2.25 1.93", "Ga 1.23 2.19 1.23", "O -0.17 2.14 2.48", "O 1.25 -0.88 -3.05"], "next_state_found": {"method": "HSE06", "higher_by_eV": {"HSE06": 0.11}, "net_spin_μB": 0, "structure": "One H lies between the sites, with 1 O at 1.06 Å. One F lies on a 3-fold site of O, with 3 Ga at 1.94 to 2.22 Å. Those two atoms are 3.60 Å apart."}}, {"method": "HSE06", "charge": 0, "stable_for_fermi_levels_eV": [3.84, 4.18], "net_spin_μB": 0, "structure": "One F lies on a 3-fold site of O, with 3 Ga at 1.93 to 2.14 Å, 1 H at 2.17 Å and 1 O at 2.50 Å. One H lies between the sites, with 2 Ga at 1.61 to 1.83 Å. Those two atoms are 2.17 Å apart.", "energy_eV": {"HSE06": -255.012}, "of_which_Kumagai_Oba_correction_eV": 0, "nearest_atoms": ["F -0.28 0.75 0.73", "H 0.28 -0.75 -0.73", "Ga -0.64 0.43 -1.32", "Ga -0.63 -2.29 -1.13", "Ga -0.61 2.24 1.92", "O 2.40 -0.90 -0.64", "Ga -0.59 -1.01 1.91", "O -0.26 -2.46 0.69", "O -1.86 -0.95 -1.58", "O 0.72 0.66 -2.60", "O 0.69 -2.44 -2.49", "O -0.73 0.60 3.18", "O -2.47 2.14 1.46"], "next_state_found": {"method": "HSE06", "higher_by_eV": {"HSE06": 0.04}, "net_spin_μB": 0, "structure": "One F lies on a 3-fold site of O, with 3 Ga at 1.90 to 2.08 Å and 1 H at 2.19 Å. One H lies between the sites, with 2 Ga at 1.63 Å. Those two atoms are 2.19 Å apart."}}], "search": {"charges_tried": [-2, -1, 0, 1, 2], "r2SCAN_relaxations_in_the_small_cell": 332, "r2SCAN_relaxations_in_the_main_cell": 26, "HSE06_relaxations": 8}, "host_crystal": {"lattice": "relaxed in r²SCAN", "primitive_cell_Å": ["0.0000 3.0389 0.0000", "-1.3883 0.0000 5.6397", "6.1273 -1.5195 0.0024"], "atoms_Å": ["Ga 0.7000 0.0000 1.6630", "Ga 4.0390 1.5195 3.9792", "Ga 3.9246 0.0000 1.0480", "Ga 0.8144 1.5195 4.5941", "O 1.1667 0.0000 3.4363", "O 3.5723 1.5195 2.2059", "O 2.0360 0.0000 0.3591", "O 2.7030 1.5195 5.2830", "O 5.0319 0.0000 4.2674", "O -0.2929 1.5195 1.3748"], "static_permittivity_in_r2SCAN_xx_yy_zz": [10.2, 10.4, 12.2], "supercells": {"small": {"atoms": 80, "nearest_image_Å": 9.5}, "main": {"atoms": 170, "nearest_image_Å": 12.6, "matrix": [[-2, -2, -1], [-4, 1, 0], [1, -1, -2]], "k_point": [0.23, -0.188, -0.083]}, "large": {"atoms": 340, "nearest_image_Å": 16.3}}}, "notes_on_the_results": {"notes_with_values_in_HSE06_unless_they_name_another_method": ["In HSE06 the host traps a hole by itself, 0.24 eV from the band's edge, so a further one that a defect holds no more than 0.05 eV deeper isn't counted."]}, "run_times": ["search of many r²SCAN relaxations, four at a time, in the small cell, 9 runs (80 to 81 atoms): 875 to 1,455 s each on 16 vCPUs (AMD EPYC).", "r²SCAN relaxation, in the main cell, 27 runs: 52 to 549 s each on 8 vCPUs (AMD EPYC, Intel Xeon).", "HSE06 band edges, in the primitive cell (10 atoms): 16 s on 32 vCPUs (AMD EPYC).", "r²SCAN band edges, in the primitive cell, 2 runs (10 atoms): 4 to 44 s each on 32 vCPUs (AMD EPYC).", "HSE06 relaxation, in the main cell, 9 runs: 7 to 25 s each on one H100.", "r²SCAN relaxation, in the large cell: 58 s on 32 vCPUs (AMD EPYC).", "r²SCAN relaxation, in the large cell, 2 runs: 7 s each on one H100.", "PBE0 relaxation, in the main cell, 3 runs: 6 to 7 s each on one H100.", "PBE0 band edges, in the primitive cell (10 atoms): 13 s on 32 vCPUs (AMD EPYC)."]}